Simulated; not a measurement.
{"formula": "Cu2BeSiTe4", "space_group": "I-42m", "property": "point defect", "of": {"defect": "Sm on Cu's site"}, "method": {"name": "r²SCAN+rVV10 supercell at one k-point, searched from several starting structures in PBEsol, corrected for its size, and set against HSE06's band edges, with the 4f electrons of Sm held in the core, as many as Sm³⁺ has", "program": "VASP 6.6.1, with our DFT code for the band edges and the permittivity, and pydefect 0.10.1 for the correction", "known_error": "This sort of defect wasn't checked systematically, but donors' levels deeper than 0.1 eV were 0.4 eV from measured ones on average, and anion vacancies' 0.6 eV; any level at which the 4f shell of Sm gains or loses an electron is missing, and so is any charge that needs one; formation energies were 0.5 eV off for Schottky and Frenkel pairs, nearly all in halides, and a like calculation of neutral oxygen vacancies was 0.8 eV off."}, "notes": ["Charges from +2 to 0 were calculated, in a supercell of 48 atoms whose images lie 10.9 Å apart. There, at one mean-value k-point, away from Γ, VASP relaxed 15 defect structures with PBEsol, and then, with r²SCAN+rVV10, the best at each charge that the defect held. A relaxation stops, often at its first step in the second functional, once it is predicted to gain under 4 meV more in the first or 8 meV in the second, and that gain is counted. One that runs out of steps may have up to 50 meV left. The size correction (after Kumagai and Oba) uses a static permittivity of 11.9 to 12.0 by axis.", "The remaining notes are on the crystal's structure and ground state.", "The ground state's two gaps alone don't show whether spin–orbit coupling has inverted the bands.", "r²SCAN+rVV10 puts Cu's and Ag's filled d levels too high, so such a compound's gap is typically 0.6 to 1.1 eV too narrow, and can close.", "With spin–orbit coupling a gap in r²SCAN+rVV10 is usually too narrow, unless the bands are inverted, so it needn't be nearer the real one than the gap without."], "caution": "Some of these results are doubtful; see the notes after them.", "structure": {"cell": {"a": 5.786, "c": 11.838}, "sites": [["Cu", "4d", 0, 0.5, 0.25], ["Be", "2a", 0, 0, 0], ["Si", "2b", 0, 0, 0.5], ["Te", "8i", 0.244, 0.244, 0.1245]], "relaxed_in": "r²SCAN+rVV10", "starting_structure": "a calculated one, made by putting other elements into a structure from the Materials Project or the Crystallography Open Database and relaxing it with the learned potential PET-OMat"}, "values": {"host_band_gap_eV": 0.82, "stable_charges": [2, 1, 0], "further_charges_may_be_stable": true, "transition_levels": [{"charges": "+2/+1", "above_valence_band_eV": 0.23, "below_conduction_band_eV": 0.59}, {"charges": "+1/0", "above_valence_band_eV": 0.32, "below_conduction_band_eV": 0.5}], "formation_energy_with_fermi_level_at_valence_band_top_eV": {"+2": 2.71, "+1": 2.93, "0": 3.25}, "formation_energy_with_fermi_level_in_mid_gap_eV": 3.25, "growth_for_these_energies": {"favours_the_defect": "most", "chemical_potentials_from_elements_at_0_K_eV": {"Sm": -4.14, "Cu": -0.1}, "in_equilibrium_with": ["the phases into which the crystal would decompose, in its place", "solid Cu₄Si from our own calculations", "solid Si₂Te₃ from our own calculations", "solid Cu₃SiTe₄ from Alexandria", "solid SmTe₃ from the Materials Project"]}, "unpaired_electrons_outside_4f_shells": {"+2": 0, "+1": 1, "0": 0}, "capture_of_a_carrier": {"charge_before": 1, "captures": "electron", "zero_phonon_line_eV": 0.5, "relaxation_energy_eV": 0.24, "mean_phonon_energy_meV": 19, "huang_rhys_factor": null, "classical_barrier_to_nonradiative_capture_eV": 0.07, "emission_peak_if_radiative_eV": null, "emission_width_at_300_K_eV": null}}, "ground_state": {"method": "r²SCAN+rVV10", "program": "our DFT code", "energy_above_hull_meV_per_atom": 33, "magnetic_order": "none"}, "notes_on_the_results": {"notes": ["Aligned by the mean electrostatic potential, HSE06's valence-band top lies 0.42 eV below r²SCAN+rVV10's, and its conduction-band bottom 0.08 eV above r²SCAN+rVV10's, whose gap is 0.31 eV with the supercell's settings. These values leave out spin–orbit coupling, which narrows the ground state's gap by 0.16 eV. Unless it is said below, a deep level stays put while those edges move, so its depth changes by that edge's shift.", "At a charge of +2, it has 1 Cu at 2.90 Å, 5 Te at 2.92 to 3.45 Å, 1 Be at 3.12 Å and 1 Si at 3.20 Å, where Cu had 4 Te at 2.53 Å (of which 1 Te is now 3.82 Å away), and lies 1.6 Å off the site. At a charge of +1, with one unpaired electron and 69% of the atoms' spin on one Sm, three Te and one Si, it has 1 Si at 2.75 Å, 1 Cu at 2.82 Å, 6 Te at 2.94 to 3.26 Å and 1 Be at 2.95 Å, where Cu had 4 Te at 2.53 Å (of which 1 Te is now 4.45 Å away), and lies 2.1 Å off the site. At a charge of 0, it has 1 Si at 2.63 Å, 1 Cu at 2.85 Å, 1 Be at 2.92 Å and 6 Te at 2.99 to 3.18 Å, where Cu had 4 Te at 2.53 Å (of which 1 Te is now 4.80 Å away), and lies 2.4 Å off the site.", "The competing phases have Sm only as trivalent, so a real phase with another valence could raise the defect's least cost. These energies put the crystal 33 meV per atom above its competing phases of other formulas, so it is taken as level with them, which narrows the chemical potentials' range or fixes them.", "At a charge of +1 the defect can capture an electron from the conduction-band bottom, which frees 0.50 eV. The atoms then move, by 7.6 amu^½ Å in mass-weighted distance, and give 0.24 eV to phonons, so the emission peaks at 0.26 eV. By the forces that set off that motion, the phonons' mean energy is 19 meV, and so the Huang–Rhys factor is 12. That makes the band 0.16 eV wide at half its height in the cold, and 0.27 eV at 300 K. The two states' parabolas cross 0.07 eV up, which is the classical barrier to capture without light. Any error in HSE06's gap passes into these energies. Stiff modes rule the phonons' mean energy, and far softer ones the atoms' motion, so that Huang–Rhys factor can't be trusted. This isn't the light of a transition within Sm's own d or f shells, which wasn't calculated. By these energies so much of what the capture frees goes to phonons that it would hardly give light, so its peak and width are only for information. In our tests in GaN, this method's emission peaks were 0.15 to 0.9 eV too low.", "The 4f electrons of Sm are held in the core, so any band edge, level or trapping that they would bring is left out. No run was made at a negative charge, since the search stops where PBEsol shows no level of the defect's own for more electrons, so such a state isn't ruled out. That near the valence-band top, and at so high a charge, (+2/+1) may not lie in the gap at all, given the error of the correction for the cell's size. Not every starting structure settled in the search for a distortion that traps an electron at a charge of +2, so a lower state at a charge of +1 may have been missed.", "The level (+2/+1) lies inside r²SCAN's own valence band, and would leave the gap if it moved with that edge to HSE06's. The level (+1/0) lies inside r²SCAN's own valence band, and would leave the gap if it moved with that edge to HSE06's. The charge +1 is stable by only 0.05 eV, which is within this method's error, so it may not be stable at all. At a charge of +1 and 0 it has moved so far that it is really an interstitial beside a vacancy. Only the nearest neighbours are listed, so longer bonds may be left out."]}, "run_times": {"this_property": ["Our DFT code, r²SCAN single point, 2 runs (8 atoms): 6 s (75 k-points) and 17 s (200 k-points) on 4 vCPUs.", "Our DFT code, r²SCAN single point with band energies, 3 runs (8 atoms): from 8 s (5×5×5 k-mesh, bands at 4 k-points) to 18 s (147 k-points, bands at 71 k-points) on 4 vCPUs, summing to 35 s.", "Our DFT code, HSE06 single point with band energies (8 atoms, 75 k-points, bands at 3 k-points): 89 s on 16 vCPUs (AMD EPYC).", "Our DFT code, HSE06 single point (8 atoms, 75 k-points): 22 s on 16 vCPUs (AMD EPYC).", "Our DFT code, r²SCAN DFPT Γ-point phonons, permittivity and Born charges with their ground state (8 atoms, 200 k-points, further k-points of its own for the field's response): 2.7 min on 4 vCPUs (AMD EPYC 9R45).", "pydefect, finite-size charge corrections, 11 runs: 1 to 3 s each on 4 vCPUs (AMD EPYC), summing to 22 s.", "Its runs, timed or not, include those on the perfect crystal, and any on an element, but not those behind its hull of competing phases."]}}